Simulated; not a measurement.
{"formula": "Mn2Al9", "space_group": "P2_1/c", "property": "altermagnetism and spin splitting", "method": {"name": "r²SCAN", "program": "The DFT code and BoltzTraP2 26.3.1", "known_error": "Its classing of a given order agreed with a second analysis for all 137 antiferromagnets in our tests, and r²SCAN overstated the largest splitting by 40% in the one metal that we set against photoemission (Yang et al., arXiv:2405.12575)."}, "notes": ["These values belong to the calculated collinear order, which may well not be the real one, and another order would have others.", "A mean splitting is over a k-mesh with points where symmetry allows no splitting, which in our tests made it typically 5% too low, and can hide most of a small one.", "The remaining notes are on the crystal's structure and ground state.", "r²SCAN can give a metal moments that are too large, or that the real one lacks, and can choose the wrong order."], "caution": "The crystal's structure or ground state is in some doubt; see the notes after the results.", "structure": {"cell": {"a": 6.347, "b": 6.541, "c": 8.338, "beta": 101.89}, "sites": [["Mn", "4e", 0.2881, 0.1106, 0.8746], ["Al", "2a", 0, 0, 0], ["Al", "4e", 0.0662, 0.6977, 0.2227], ["Al", "4e", 0.2145, 0.1123, 0.5633], ["Al", "4e", 0.3626, 0.7459, 0.4909], ["Al", "4e", 0.3925, 0.0568, 0.2327]], "relaxed_in": "r²SCAN", "starting_structure": "a guess, made by putting other elements into another crystal's structure, and relaxing or resizing it with learned potentials"}, "values": {"is_altermagnet": true, "largest_spin_moment_within_a_sphere_μB": 2.04, "wave_type": "d", "mean_splitting_in_the_top_1_eV_of_filled_states_eV": 0.065, "mean_splitting_in_the_bottom_1_eV_of_empty_states_eV": 0.075, "largest_splitting_in_those_filled_states_eV": 0.305, "largest_spin_polarisation_of_a_current_percent": 39, "is_clearly_below_other_sorts_of_order": null, "best_other_order_less_best_altermagnet_meV_per_magnetic_atom": 10}, "ground_state": {"method": "r²SCAN", "program": "dft", "energy_above_hull_meV_per_atom": 97, "magnetic_order": "antiferromagnetic"}, "notes_on_the_results": {"notes": ["In the calculated order, spins are parallel out to 3.37 Å, and opposed in all of the Mn–Mn pairs at 4.55 Å and in none at 4.80 Å. The real crystal's pattern can be another.", "It is an altermagnet, of d-wave type. No translation or inversion takes one spin's atoms to the other's, but a twofold screw rotation does. So the two spins' bands are split, with a sign that changes across two surfaces through Γ. Of the orders that were searched, the best that isn't an altermagnet lies 10 meV per Mn higher. That compares the best order of each sort on the structure and k-points of the search's rougher runs, and so leaves out what each gains by relaxing. An order that alternates from cell to cell is no altermagnet. For each of the 7 distinct ways to double the cell, the one that is most like this order was also run, with no atom moved from this order's own relaxed structure. The lowest of those, which alternates across the (001) planes, lies 16 meV per Mn higher. The energy that is given for the best other order counts the lowest of the doubled cells too.", "The splittings leave out spin–orbit coupling, and are between each band and the same band of the other spin at its k-point. The largest splitting found in the top 1 eV of the filled states is 0.31 eV, between −0.65 and −0.35 eV from the Fermi level, at a point near k = (0.27, 0.29, −0.23). Bands are paired in order of energy, which understates a splitting where they cross. By BoltzTraP2, at 300 K and with one relaxation time for both spins, a current is polarised by up to 39%, one way along [3 3 2] and the other way along [3 −3 2]. Here k is in the reciprocal axes of the conventional cell.", "The remaining notes are on the crystal's structure and ground state.", "The crystal's relaxation moved far from the starting structure."]}, "run_times": {"this_property": ["BoltzTraP2, band interpolation and Boltzmann transport for one spin (22 atoms, 9 bands, 309 irreducible k-points): 4 s on 16 vCPUs (Intel Xeon).", "r²SCAN single point, 8 runs (spin-polarised): from 22 s (22 atoms, 128 k-points) to 48 s (44 atoms, 64 k-points) on 16 vCPUs (AMD EPYC), summing to 5.0 min.", "Together these used 81 vCPU-minutes."]}}